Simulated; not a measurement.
{"formula": "SrMg30NiO32", "space_group": "P4/mmm", "property": "relaxed structure and formation energy", "method": {"name": "r²SCAN+U (U = 2.4 eV on Ni)", "program": "dft", "known_error": "On oxides and halides with a U in our tests, it missed measured formation enthalpies by 0.03 eV per atom and volumes by 1% on average. Its competing phases and elements may have used any of our builds. Put on one zero, their energies agreed within 0.13 meV per atom in nine of ten, but about one magnetic run in fifty ended in another state."}, "notes": ["A learned potential took the relaxation's first steps, and DFT finished it. No distortion of lower symmetry was looked for, except any that an order of spins or orbitals brings, so the crystal may be unstable against one.", "The hull is built from a list of measured and predicted phases of these elements, in the same method. Most of those were relaxed by a learned potential and then loosely by DFT, which in a few left the potential's cell as it was.", "The energies of the metals with a U, and of O₂, F₂ and Cl₂, each have a shift that is fitted to measured formation enthalpies.", "A label such as Mg1 counts that element's sites, in the structure's order.", "The formation energy is relative to fcc Sr (ferromagnetic in r²SCAN, unlike the real metal; the moments lower that metal by about 8 meV per Sr atom), hcp Mg, Ni's fitted energy and O₂'s fitted energy.", "In our tests on oxides of divalent Mn or Ni, the gap in r²SCAN with a U was mostly too narrow, by up to 1.8 eV.", "r²SCAN+U can choose the wrong magnetic order, or give one to a crystal that really has none."], "structure": {"cell": {"a": 8.495, "c": 8.488}, "sites": [["Sr", "1a", 0, 0, 0], ["Mg", "1c", 0.5, 0.5, 0], ["Mg", "1d", 0.5, 0.5, 0.5], ["Mg", "2e", 0, 0.5, 0.5], ["Mg", "2f", 0, 0.5, 0], ["Mg", "4j", 0.255, 0.255, 0], ["Mg", "4k", 0.2498, 0.2498, 0.5], ["Mg", "8s", 0.2549, 0, 0.2554], ["Mg", "8t", 0.2505, 0.5, 0.2507], ["Ni", "1b", 0, 0, 0.5], ["O", "2g", 0, 0, 0.2694], ["O", "2h", 0.5, 0.5, 0.251], ["O", "4i", 0, 0.5, 0.2538], ["O", "4l", 0.2704, 0, 0], ["O", "4m", 0.2552, 0, 0.5], ["O", "4n", 0.2538, 0.5, 0], ["O", "4o", 0.2509, 0.5, 0.5], ["O", "8r", 0.2496, 0.2496, 0.25]], "relaxed_in": "r²SCAN+U (U = 2.4 eV on Ni)", "before_relaxation": {"source": "a calculated one from the Materials Project", "space_group": "P4/mmm", "cell": {"a": 8.598, "c": 8.587}, "sites": [["Sr", "1a", 0, 0, 0], ["Mg", "1c", 0.5, 0.5, 0], ["Mg", "1d", 0.5, 0.5, 0.5], ["Mg", "2e", 0, 0.5, 0.5], ["Mg", "2f", 0, 0.5, 0], ["Mg", "4j", 0.2549, 0.2549, 0], ["Mg", "4k", 0.2496, 0.2496, 0.5], ["Mg", "8s", 0.2547, 0, 0.2554], ["Mg", "8t", 0.2502, 0.5, 0.2506], ["Ni", "1b", 0, 0, 0.5], ["O", "2g", 0, 0, 0.2696], ["O", "2h", 0.5, 0.5, 0.2508], ["O", "4i", 0, 0.5, 0.2537], ["O", "4l", 0.2699, 0, 0], ["O", "4m", 0.2548, 0, 0.5], ["O", "4n", 0.2536, 0.5, 0], ["O", "4o", 0.2506, 0.5, 0.5], ["O", "8r", 0.2493, 0.2493, 0.2498]]}}, "values": {"formation_energy_eV_per_atom": -2.949, "energy_above_hull_meV_per_atom": 43, "band_gap_eV": 3.93, "density_g_per_cm3": 3.76, "volume_Å3_per_atom": 9.57, "magnetic_order": "antiferromagnetic", "kind_of_order_is_decided_in_this_method": true, "net_moment_μB_per_formula_unit": 0.0, "dimensions_of_bonding": 3, "is_polar": false, "nearest_neighbours_Å": {"Mg–O": 1.95, "Ni–O": 1.96, "Sr–O": 2.29}, "neighbours": {"Sr": "6 O (2 at 2.29 and 4 at 2.30 Å) [SrO₆ octahedron]", "Mg1, Mg2, Mg3, Mg5, Mg6, Mg7 and Mg8": "6 O at 2.08 to 2.17 Å [MgO₆ octahedron, angles 86 to 97°]", "Mg4": "6 O (2 at 1.95, 2 at 2.15 and 2 at 2.16 Å) [MgO₆ octahedron, uneven bonds]", "Ni": "6 O (2 at 1.96 and 4 at 2.17 Å) [NiO₆ octahedron, uneven bonds]", "O1": "1 Ni at 1.96 Å, 4 Mg at 2.17 Å and 1 Sr at 2.29 Å", "O2, O3, O6, O7 and O8": "6 Mg at 2.08 to 2.16 Å", "O4": "5 Mg (1 at 1.95 and 4 at 2.17 Å) and 1 Sr at 2.30 Å", "O5": "5 Mg (3 at 2.08 and 2 at 2.12 Å) and 1 Ni at 2.17 Å"}, "shortest_distances_of_other_pairs_Å": {"Mg–Mg": 2.94, "Mg–Ni": 3.0, "Sr–Mg": 3.06}, "lowest_mixture_of_other_formulas": [{"formula": "MgO", "space_group": "Fm-3m", "share_of_atoms": 0.844, "formation_energy_eV_per_atom": -3.047, "structure_is_from": "the Materials Project"}, {"formula": "Mg3NiO4", "space_group": "Pm-3m", "share_of_atoms": 0.125, "formation_energy_eV_per_atom": -2.607, "structure_is_from": "the Materials Project"}, {"formula": "SrO", "space_group": "Fm-3m", "share_of_atoms": 0.031, "formation_energy_eV_per_atom": -3.05, "structure_is_from": "the Materials Project"}], "energy_above_that_mixture_meV_per_atom": 43}, "notes_on_the_results": {"notes": ["Through its 6 O, Sr shares edges with 12 Mg, and corners with 4 Mg and 2 Ni. Through its 6 O, each Mg shares edges with 0 to 1 Sr, 10 to 12 Mg and 0 to 1 Ni, and corners with 0 to 2 Sr, 4 to 6 Mg (Mg–O–Mg 173 to 180°) and 0 to 2 Ni. Through its 6 O, Ni shares edges with 12 Mg, and corners with 2 Sr and 4 Mg.", "No other structure of this formula was found to lie lower.", "The spins lie 8.5 Å or more apart and hardly couple, so they would be paramagnetic at all but the lowest temperatures.", "Occupations of the d shells' natural orbitals, out of 1 for each spin, with U = 2.4 eV on Ni: Ni, majority 1.00 × 4, 0.99 and minority 1.00 × 3, 0.18, 0.13.", "Whether the band gap is direct is left open, since the calculated cell, of 128 atoms, is nearly 64 copies of a smaller one, whose bands it folds together."]}, "run_times": {"relaxation_and_ground_state": ["The learned potential PET-OMat, first guess at the structure, which DFT may not use (64 atoms): 11 s on 4 vCPUs (AMD EPYC).", "r²SCAN+U single point, 10 runs (spin-polarised): from 18 s (64 atoms, 3×3×3 k-mesh) to 85 s (128 atoms, 3×3×3 k-mesh) on 16 vCPUs, summing to 5.8 min.", "r²SCAN+U single point (64 atoms, 3×3×3 k-mesh, light settings): 30 s on 4 vCPUs (Intel Xeon).", "r²SCAN+U relaxation (64 atoms, 3×3×3 k-mesh, spin-polarised, 5 steps): 31 s on 16 vCPUs (Intel Xeon).", "r²SCAN+U single point with band energies, 2 runs (128 atoms, 3×3×3 k-mesh, spin-polarised): 2.0 min (bands at 26 k-points) and 5.0 min (bands at 34 k-points) on 16 vCPUs.", "Together these used 3.6 vCPU-hours."]}}